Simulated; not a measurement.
{"formula": "Ti4O3N", "space_group": "Pm-3m", "property": "surface energy and work function", "of": {"face": "(1 0 0)", "terminations": ["Ti2O2, with Ti2ON at 2.13 Å beneath it as cut", "Ti2ON, with Ti2O2 at 2.13 Å beneath it as cut"]}, "method": {"name": "r²SCAN on a slab", "program": "dft", "known_error": "In our r²SCAN tests on four faces of Fe and Ni, work functions were 0.25 to 1.0 eV too low, and Fe's mean surface energy matched measurement; other magnets' are untested."}, "notes": ["Those differ slightly, which adds to the error of any difference between the runs, and can by itself fail a check.", "The slab was started in the crystal's magnetic order, and no other was tried at the face.", "The surface stress is rough: in our test on one face of a metal, it went from 0.8 to 1.9 N/m with the mesh and the thickness.", "The moments are sizes, for each element's outermost atoms, however deep those lie. Each is within a sphere whose radius is about 0.4 of its atom's shortest bond, so a change in that bond at the face changes the value by that alone.", "The cut breaks 16.5 Ti–O (2.13 Å) and 5.5 Ti–N (2.13 Å) bonds per nm², for the two new faces together.", "The slab's two sides differ, so its energy and stress are their means, and any pair of numbers is in the order of the terminations.", "The slab is bare and stoichiometric. A learned potential (PET-OMat) chose its cut and starting positions, from which r²SCAN relaxed it, with its middle held. A reconstruction may have been missed, and no other thickness was tried.", "The remaining notes are on the crystal's structure and ground state.", "Without a U, r²SCAN can turn an insulating oxide or halide with moments into a metal.", "r²SCAN can give a metal moments that are too large, or that the real one lacks, and can choose the wrong order."], "caution": "Some of these results are doubtful; see the notes after them.", "values": {"mean_surface_energy_J_per_m2": null, "work_function_eV": [1.92, 2.52], "mean_tensile_surface_stress_averaged_over_directions_N_per_m": 7.1, "outer_atoms_move_out_from_slab_middle_A": [{"Ti": -0.16, "O": 0.21}, {"Ti": -0.12, "O": 0.18, "N": 0.14}], "moment_within_spheres_of_topmost_atoms_μB": [{"Ti": 0.07}, {"Ti": 0.09}], "their_moment_within_spheres_in_the_crystal_μB": [{"Ti": {"least": 0.3, "greatest": 0.71}}, {"Ti": 0.3}]}, "structure": {"cell": {"a": 4.262}, "sites": [["Ti", "1a", 0, 0, 0], ["Ti", "3c", 0, 0.5, 0.5], ["O", "3d", 0.5, 0, 0], ["N", "1b", 0.5, 0.5, 0.5]], "relaxed_in": "r²SCAN", "starting_structure": "an ordered model of a disordered alloy, made by putting other elements into a structure from the Materials Project or the Crystallography Open Database and relaxing it with the learned potential PET-OMat", "slab": {"atoms": 24, "thickness_A": 12.8, "surface_cell": {"a": 4.26, "b": 4.26, "gamma": 90.0}}}, "ground_state": {"method": "r²SCAN", "program": "dft", "energy_above_hull_meV_per_atom": 207, "magnetic_order": "ferrimagnetic"}, "notes_on_the_results": {"notes": ["Relaxed in a learned potential, the crystal would itself distort in this face's cell. That may have lowered the surface energy by up to 0.30 J/m², so it isn't given as a value. The slab's free planes may have distorted too, so its other values are less sure."]}, "run_times": {"this_property": ["The learned potential PET-OMat, first guess at the structure, which DFT may not use (8 atoms): 7 s on 4 vCPUs (AMD EPYC).", "The learned potential PET-OMat, screening and relaxations of candidate slabs, 3 runs (at most 96 atoms): from 45 s (1 face) to 68 s (7 faces) on 16 vCPUs, summing to 2.8 min.", "r²SCAN relaxation in a fixed cell, 3 runs (spin-polarised, cell with vacuum): from 32 s (24 atoms, 81 k-points, 6 steps) to 7.7 min (48 atoms, 36 k-points, 7 steps) on 16 vCPUs, summing to 11 min.", "r²SCAN single point, 2 runs (spin-polarised, cell with vacuum): 30 s (24 atoms, 169 k-points) and 2.1 min (32 atoms, 117 k-points) on 16 vCPUs (AMD EPYC).", "r²SCAN single point, 3 runs (8 atoms, spin-polarised): from 31 s (2,704 k-points) to 91 s (2,652 k-points) on 4 vCPUs (AMD EPYC), summing to 3.3 min.", "r²SCAN relaxation in a fixed cell (48 atoms, 36 k-points, spin-polarised, cell with vacuum, 10 steps): 31 min on 16 vCPUs (AMD EPYC).", "r²SCAN single point, 2 runs (48 atoms, 78 k-points, spin-polarised, cell with vacuum): 14 to 19 min each on 16 vCPUs (AMD EPYC).", "Together these used 22 vCPU-hours.", "These runs were for 4 cuts of its faces together."]}}